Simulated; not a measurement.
{"formula": "Cs8SI3Cl3", "space_group": "R-3m", "property": "Bader charges", "method": {"name": "r²SCAN+rVV10, with Bader's analysis of the density", "program": "our DFT code", "known_error": "In our tests on over 100 crystals, our DFT code's and VASP's mean charges of an element differed by 0.01 e in the median, and by about 0.3 e at most, in perchlorates, where our DFT code's match a calculation with all the electrons."}, "notes": ["A Bader charge is not an oxidation state: in a salt it's usually smaller, and in an alloy it also counts how the atoms share the space.", "Our own script averages the atoms' charges, and gives any maximum of the density on a bond between two like atoms of a non-metal or metalloid to those atoms.", "The values leave out spin–orbit coupling.", "The remaining notes are on the crystal's structure and ground state.", "The gap in r²SCAN+rVV10 is typically 20 to 30% too narrow, by our tests."], "structure": {"cell": {"a": 10.086, "c": 26.406}, "sites": [["Cs", "6c", 0, 0, 0.2601], ["Cs", "18h", 0.1583, 0.8417, 0.0695], ["S", "3a", 0, 0, 0], ["I", "9d", 0.5, 0, 0.5], ["Cl", "9e", 0.5, 0, 0]], "relaxed_in": "r²SCAN+rVV10", "starting_structure": "a calculated one from the Alexandria database"}, "values": {"mean_charges_e": {"Cs": 0.81, "S": -1.46, "I": -0.82, "Cl": -0.86}, "mean_basin_volumes_Å3": {"Cs": 41.3, "S": 44.0, "I": 62.4, "Cl": 40.7}}, "ground_state": {"method": "r²SCAN+rVV10", "program": "our DFT code", "energy_above_hull_meV_per_atom": 71, "magnetic_order": "none"}, "notes_on_the_results": {"notes": ["The basins leave out 12% of the cell, where the density is under 0.001 electrons per bohr³."]}, "run_times": {"this_property": ["Our DFT code, r²SCAN+rVV10 single point with Bader charges (15 atoms, 4×4×4 k-mesh): 13 s on 16 vCPUs (Intel Xeon)."]}}